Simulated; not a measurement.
{"formula": "Si2Se3S", "space_group": "Cm", "property": "point defect", "of": {"defect": "P on Si's site"}, "method": {"name": "r²SCAN+rVV10 supercell at one k-point, searched from several starting structures in PBEsol, corrected for its size, and set against HSE06's band edges", "program": "VASP 6.6.1, with our DFT code for the band edges and the permittivity, and pydefect 0.10.1 for the correction", "known_error": "Twenty donors' levels were 0.15 eV from measured ones on average, but the seven deeper than 0.1 eV were 0.4 off and the worst 1.4; formation energies were 0.5 eV off for Schottky and Frenkel pairs, nearly all in halides, and a like calculation of neutral oxygen vacancies was 0.8 eV off."}, "notes": ["Charges from +1 to −1 were calculated, in a supercell of 48 atoms whose images lie 11.5 Å apart. There, at one mean-value k-point, away from Γ, VASP relaxed eleven defect structures with PBEsol, and then, with r²SCAN+rVV10, the best at each charge that the defect held. A relaxation stops, often at its first step in the second functional, once it is predicted to gain under 4 meV more in the first or 8 meV in the second, and that gain is counted. One that runs out of steps may have up to 50 meV left. The size correction (after Kumagai and Oba) uses a static permittivity of 4.0 to 8.8 by axis.", "The remaining notes are on the crystal's structure and ground state.", "The gap in r²SCAN+rVV10 is typically 20 to 30% too narrow, by our tests."], "caution": "Some of these results are doubtful; see the notes after them.", "values": {"host_band_gap_eV": 2.89, "stable_charges": [1, 0, -1], "transition_levels": [{"charges": "+1/0", "above_valence_band_eV": 1.38, "below_conduction_band_eV": 1.51}, {"charges": "0/-1", "above_valence_band_eV": 1.9, "below_conduction_band_eV": 0.99}], "formation_energy_with_fermi_level_at_valence_band_top_eV": {"+1": -0.37, "0": 1.01, "-1": 2.92}, "formation_energy_with_fermi_level_in_mid_gap_eV": 1.01, "growth_for_these_energies": {"favours_the_defect": "most", "chemical_potentials_from_elements_at_0_K_eV": {"P": -0.16, "Si": -1.5}, "in_equilibrium_with": ["the phases into which the crystal would decompose, in its place", "solid SiSe₂ (structure by analogy)", "solid P₂Se₇ (structure by analogy)", "solid P₂Se₃ (structure by analogy)"]}, "unpaired_electrons": {"+1": 0, "0": 1, "-1": 0}, "capture_of_a_carrier": {"charge_before": 1, "captures": "electron", "zero_phonon_line_eV": 1.51, "relaxation_energy_eV": 0.42, "mean_phonon_energy_meV": 32, "huang_rhys_factor": 13.1, "classical_barrier_to_nonradiative_capture_eV": 0.71, "emission_peak_if_radiative_eV": 1.09, "emission_width_at_300_K_eV": 0.37}}, "structure": {"cell": {"a": 11.293, "b": 5.759, "c": 5.856, "beta": 121.02}, "sites": [["Si", "4b", 0, 0.2467, 0], ["Se", "2a", 0.1249, 0, 0.3472], ["Se", "2a", 0.3727, 0, 0.0863], ["Se", "2a", 0.6225, 0, 0.9012], ["S", "2a", 0.8865, 0, 0.6876]], "relaxed_in": "r²SCAN+rVV10", "starting_structure": "a calculated one from the Open Quantum Materials Database"}, "ground_state": {"method": "r²SCAN+rVV10", "program": "our DFT code", "energy_above_hull_meV_per_atom": 17, "magnetic_order": "none"}, "notes_on_the_results": {"notes": ["Aligned by the mean electrostatic potential, HSE06's valence-band top lies 0.36 eV below r²SCAN+rVV10's, and its conduction-band bottom 0.28 eV above r²SCAN+rVV10's, whose gap is 2.25 eV with the supercell's settings. Unless it is said below, a deep level stays put while those edges move, so its depth changes by that edge's shift.", "At a charge of +1, it has 1 S at 2.07 Å and 3 Se at 2.23 Å, where Si had 1 S at 2.14 Å and 3 Se at 2.28 Å. At a charge of 0, with one unpaired electron and 90% of the atoms' spin on one P, three Se and one S, it has 1 S at 2.15 Å and 3 Se at 2.35 Å, where Si had 1 S at 2.14 Å and 3 Se at 2.28 Å. At a charge of −1, it has 3 Se at 2.31 to 2.76 Å and 1 S at 2.32 Å, where Si had 1 S at 2.14 Å and 3 Se at 2.28 Å, and lies 0.7 Å off the site, and one Se atom has moved 0.7 Å away from the defect's site.", "These energies put the crystal 17 meV per atom above its competing phases of other formulas, which is within the functional's error, so it is taken as level with them, which narrows the chemical potentials' range or fixes them.", "At a charge of +1 the defect can capture an electron from the conduction-band bottom, which frees 1.51 eV. The atoms then move, by 2.3 amu^½ Å in mass-weighted distance, and give 0.42 eV to phonons, so the emission peaks at 1.09 eV. Of that relaxation, 0.08 eV is the correction for the cell's size, mostly for the ions' polarisation beyond it. The motion and its forces are only those within the cell. By the forces that set off that motion, the phonons' mean energy is 32 meV, and so the Huang–Rhys factor is 13. That makes the band 0.27 eV wide at half its height in the cold, and 0.37 eV at 300 K. The two states' parabolas cross 0.71 eV up, which is the classical barrier to capture without light. Any error in HSE06's gap passes into these energies. Stiff modes rule the phonons' mean energy, so the Huang–Rhys factor is a lower bound. In our tests in GaN, this method's emission peaks were 0.15 to 0.9 eV too low.", "At a charge of −1 at least one starting structure didn't settle, or rearranged the whole cell, and is left out.", "With the Fermi level less than 0.37 eV above the valence-band top its energy is below zero, so it would form until it had pushed the Fermi level back.", "Only the nearest neighbours are listed, so longer bonds may be left out. HSE06 often makes so wide a gap too narrow, by a few tenths of an eV or, in the widest, by over 2 eV, so levels may lie further from one edge or both than is given, and one just inside the true gap may be missed. The edges' error also passes into the formation energies of charged states, and of those with a shallow or localised carrier."]}, "run_times": {"this_property": ["Our DFT code, r²SCAN single point, 2 runs (6 atoms): 9 s (60 k-points) and 13 s (245 k-points) on 4 vCPUs (AMD EPYC).", "Our DFT code, r²SCAN single point with band energies, 3 runs (6 atoms): from 8 s (60 k-points, bands at 15 k-points) to 16 s (60 k-points, bands at 118 k-points) on 4 vCPUs (AMD EPYC), summing to 36 s.", "Our DFT code, HSE06 single point with band energies (6 atoms, 60 k-points, bands at 3 k-points): 42 s on 16 vCPUs (AMD EPYC).", "Our DFT code, r²SCAN DFPT Γ-point phonons, permittivity and Born charges with their ground state (6 atoms, 120 k-points, further k-points of its own for the field's response): 22 s on 16 vCPUs (AMD EPYC).", "pydefect, finite-size charge corrections, 11 runs: 2 s each on 4 vCPUs (AMD EPYC), summing to 22 s.", "Its runs, timed or not, include those on the perfect crystal, and any on an element, but not those behind its hull of competing phases."]}}